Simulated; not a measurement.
{"formula": "Na2Lu(CO3)2F", "space_group": "C2/c", "property": "relaxed structure and formation energy", "method": {"name": "r²SCAN", "program": "dft", "known_error": "On oxides and halides in our tests, it missed measured formation enthalpies by 0.07 eV per atom and volumes by 1% on average. Its competing phases and elements may have used any of our builds. Put on one zero, their energies agreed within 0.13 meV per atom in nine of ten, but about one magnetic run in fifty ended in another state."}, "notes": ["The hull is built from a list of measured and predicted phases of these elements, in the same method. Most of those were relaxed by a learned potential and then loosely by DFT, which in a few left the potential's cell as it was.", "A label such as Na1 counts that element's sites, in the structure's order.", "Our list of phases has no other structure of this formula, so none was compared.", "The gap in r²SCAN is typically 20 to 30% too narrow, by our tests."], "values": {"formation_energy_eV_per_atom": -2.37, "energy_above_hull_meV_per_atom": 16, "cohesive_energy_eV_per_atom": 5.67, "band_gap_eV": 5.53, "gap_is_direct": true, "least_direct_gap_eV": 5.53, "density_g_per_cm3": 4.1, "volume_Å3_per_atom": 12.14, "magnetic_order": "none", "dimensions_of_bonding": 3, "is_polar": false, "nearest_neighbours_Å": {"C–O": 1.26, "Lu–O": 2.2, "Lu–F": 2.21, "Na–O": 2.24}, "neighbours": {"Na1": "5 O at 2.24 to 2.54 Å and 1 F at 2.36 Å [NaO₅F octahedron, uneven bonds, angles 69 to 115°]", "Na2": "6 O (5 at 2.31 to 2.68 and 1 at 3.10 Å) [1 more O at 3.19 Å]", "Lu": "6 O at 2.20 to 2.38 Å and 2 F at 2.21 and 2.23 Å", "C1 and C2": "3 O at 1.26 to 1.31 Å", "O1": "1 C at 1.30 Å, 2 Lu at 2.35 and 2.36 Å and 1 Na at 2.54 Å", "O2": "1 C at 1.27 Å, 1 Lu at 2.20 Å and 1 Na at 2.47 Å", "O3": "1 C at 1.28 Å, 1 Lu at 2.38 Å and 2 Na at 2.38 and 3.10 Å", "O4": "1 C at 1.31 Å, 1 Lu at 2.27 Å and 2 Na at 2.46 and 2.47 Å", "O5": "1 C at 1.30 Å, 2 Na at 2.31 and 2.68 Å and 1 Lu at 2.35 Å", "O6": "1 C at 1.26 Å and 3 Na (1 at 2.24, 1 at 2.39 and 1 at 2.41 Å)", "F": "2 Lu at 2.21 and 2.23 Å and 1 Na at 2.36 Å"}, "shortest_distances_of_other_pairs_Å": {"Na–C": 2.77, "Na–Lu": 3.32, "Lu–Lu": 3.52, "Na–Na": 3.59}, "lowest_mixture_of_other_formulas": [{"formula": "Na3Lu(CO3)3", "space_group": "Ama2", "share_of_atoms": 0.667, "formation_energy_eV_per_atom": -2.133, "structure_is_by_analogy": true}, {"formula": "NaLu(CO3)2", "space_group": "C2/c", "share_of_atoms": 0.208, "formation_energy_eV_per_atom": -2.255, "structure_is_by_analogy": true}, {"formula": "NaLuF4", "space_group": "P3", "share_of_atoms": 0.125, "formation_energy_eV_per_atom": -3.953, "structure_is_by_analogy": true}], "energy_above_that_mixture_meV_per_atom": 16}, "measured": ["Measured at an unlisted temperature: a = 17.534 Å, b = 6.108 Å, c = 11.285 Å and β = 95.43° (Luo et al., Chemistry of Materials, 2013; COD 4001796). The relaxed volume is 3.1% smaller. In the measured cell, the relaxed fractional coordinates put the farthest atom 0.37 Å from its measured place. One Na atom's nearest F in the measured crystal lies at 2.47 Å, and in the relaxed one those two lie 2.36 Å apart. Either the calculation or the measurement may be at fault, since published coordinates are often much less sure than the cell.", "Measured: volume 12.53 Å³/atom (293 K, diffraction)."], "structure": {"cell": {"a": 17.279, "b": 6.033, "c": 11.196, "beta": 92.83}, "sites": [["Na", "8f", 0.1111, 0.0928, 0.3793], ["Na", "8f", 0.2557, 0.0938, 0.1367], ["Lu", "8f", 0.06, 0.3418, 0.6276], ["C", "8f", 0.0604, 0.2055, 0.1151], ["C", "8f", 0.2077, 0.4176, 0.5819], ["O", "8f", 0.0048, 0.3204, 0.0627], ["O", "8f", 0.075, 0.0096, 0.0824], ["O", "8f", 0.0993, 0.3035, 0.2], ["O", "8f", 0.1529, 0.419, 0.497], ["O", "8f", 0.1932, 0.304, 0.6766], ["O", "8f", 0.2309, 0.0274, 0.9282], ["F", "8f", 0.0586, 0.2523, 0.8185]], "relaxed_in": "r²SCAN", "before_relaxation": {"source": "a measured one from the Crystallography Open Database", "space_group": "C2/c", "cell": {"a": 17.534, "b": 6.108, "c": 11.285, "beta": 95.43}, "sites": [["Na", "8f", 0.11, 0.0963, 0.3819], ["Na", "8f", 0.2359, 0.0887, 0.1441], ["Lu", "8f", 0.0601, 0.3433, 0.6314], ["C", "8f", 0.0634, 0.2033, 0.1162], ["C", "8f", 0.2065, 0.4218, 0.5789], ["O", "8f", 0.0062, 0.3167, 0.0656], ["O", "8f", 0.078, 0.0087, 0.0847], ["O", "8f", 0.1053, 0.3019, 0.2004], ["O", "8f", 0.1485, 0.433, 0.4976], ["O", "8f", 0.1959, 0.3116, 0.6737], ["O", "8f", 0.2312, 0.0256, 0.934], ["F", "8f", 0.0614, 0.2731, 0.8256]]}}, "notes_on_the_results": {"notes": ["DFT reaches this structure both by itself and after a learned potential has taken the relaxation's first steps. No distortion of lower symmetry was looked for, except any that an order of spins or orbitals brings, so the crystal may be unstable against one.", "Through its 5 O and 1 F, Na1 shares a face with 1 Lu, and corners with 4 Na (Na–O–Na 86 to 114°), 4 Lu and 5 C. Through its 6 O, Na2 shares edges with 1 Na and 1 C, and corners with 6 Na (Na–O–Na 86 to 114°), 4 Lu and 4 C. Through its 6 O and 2 F, Lu shares a face with 1 Na, edges with 2 Lu and 2 C, and corners with 8 Na and 2 C. Through its 3 O, C1 shares an edge with 1 Lu, and corners with 4 Na and 2 Lu. Through its 3 O, C2 shares edges with 1 Na and 1 Lu, and corners with 5 Na.", "The formation energy is relative to bcc Na, hcp Lu (ferromagnetic in r²SCAN, unlike the real metal; the moments lower that metal by about 25 meV per Lu atom), graphite, O₂ molecules and F₂ molecules.", "The relaxed crystal is itself among the listed phases, one from the Materials Project, and the Materials Project or the COD lists a sample in its space group.", "No moments survive from a start with parallel spins.", "The band gap is direct, at the zone-boundary point k = (0.5, 0.5, 0). The valence bands are as high at the zone-boundary point k = (0.5, 0.5, −0.5), to within 0.01 eV. Here k is in the reciprocal axes of the conventional cell."]}, "run_times": {"relaxation_and_ground_state": ["The learned potential PET-MAD, first guess at the structure, which DFT may not use (48 atoms): 25 s on 4 vCPUs (AMD EPYC).", "r²SCAN single point, 3 runs (48 atoms): from 36 s (16 k-points, spin-polarised) to 90 s (72 k-points) on 4 vCPUs (Intel Xeon), summing to 2.8 min.", "r²SCAN relaxation, 2 runs (48 atoms, 6 steps): 58 s (12 k-points) and 70 s (16 k-points) on 4 vCPUs (AMD EPYC).", "r²SCAN single point with band energies, 2 runs (48 atoms, 16 k-points): 25 s (bands at 28 k-points) and 26 s (bands at 55 k-points) on 16 vCPUs (AMD EPYC).", "Together these used 35 vCPU-minutes."]}}